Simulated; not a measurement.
{"formula": "Y2RhAl8", "space_group": "P4/mmm", "property": "plasma frequency and Fermi velocity", "method": {"name": "r²SCAN", "program": "The DFT code and BoltzTraP2 26.3.1", "known_error": "In our tests on 28 metals, its plasma frequencies missed the measured ones by 13% in the median and were mostly too high, most of all in the magnets Fe and FeSn, at 1.7 and 2.6 times the measured."}, "notes": ["BoltzTraP2 interpolated the bands from 252 irreducible k-points. The sums over the Fermi surface are at 300 K, without spin–orbit coupling. The plasma frequency is Drude's, unscreened. All electrons are taken to have one mean free path λ, which isn't calculated. Correlations that make electrons heavier are left out."], "structure": {"cell": {"a": 4.259, "c": 11.156}, "sites": [["Y", "2g", 0, 0, 0.3097], ["Rh", "1a", 0, 0, 0], ["Al", "2e", 0, 0.5, 0.5], ["Al", "2h", 0.5, 0.5, 0.3049], ["Al", "4i", 0, 0.5, 0.1207]], "relaxed_in": "r²SCAN", "starting_structure": "a calculated one from the Alexandria database"}, "values": {"plasma_frequency_eV": 4.69, "rms_fermi_velocity_1e5_m_per_s": 7.34, "resistivity_times_mean_free_path_1e-16_ohm_m2": 17.7, "lowest_plasma_frequency_eV": 3.25, "highest_plasma_frequency_eV": 5.26, "resistivity_times_mean_free_path_along_best_axis_1e-16_ohm_m2": 14.4, "resistivity_times_mean_free_path_along_worst_axis_1e-16_ohm_m2": 32.2}, "ground_state": {"method": "r²SCAN", "program": "dft", "energy_above_hull_meV_per_atom": 24, "magnetic_order": "none"}, "notes_on_the_results": {"notes": ["The plasma frequency is 5.26 eV in the ab plane and 3.25 along c, with a root mean square of 4.69. On their own k-mesh, these sums have 0.29 states per eV and atom at the Fermi level.", "The resistivity times λ is 14.4 × 10⁻¹⁶ Ω m² in the ab plane and 32.2 along c, with a harmonic mean of 17.7."]}, "run_times": {"this_property": ["r²SCAN single point with band energies (11 atoms, 256 k-points, bands at 50 k-points): 13 s on 4 vCPUs (AMD EPYC).", "r²SCAN single point with band energies, 4 runs (11 atoms, 256 k-points): from 8 s (bands at 252 k-points) to 15 s (bands at 320 k-points) on 16 vCPUs (AMD EPYC), summing to 49 s.", "BoltzTraP2, band interpolation and Boltzmann transport, 3 runs (11 atoms, 6 bands): from 7 s (105 irreducible k-points) to 9 s (252 irreducible k-points) on 4 vCPUs (AMD EPYC), summing to 24 s.", "Together these used 16 vCPU-minutes."]}}